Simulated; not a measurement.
{"formula": "BaGa2Se4", "space_group": "Cccm", "property": "electric field gradients and quadrupole couplings", "method": {"name": "r²SCAN+rVV10", "program": "dft", "known_error": "In our tests on 74 crystals, 83 quadrupole couplings of various elements lay typically 10% from the measured ones, and within 25% four times in five, though small ones can be far off."}, "notes": ["The gradients are for atoms at rest. Vzz is the tensor's principal value of largest size. A coupling is the size of eQVzz/h, for the isotope's tabulated quadrupole moment Q (Stone, IAEA, INDC(NDS)-0833, 2021). A site's number counts its element's sites in the structure's order.", "The remaining notes are on the crystal's structure and ground state.", "The gap in r²SCAN+rVV10 is typically 20 to 30% too narrow, by our tests."], "values": {"sites": {"Ba": {"Vzz_1e21_V_per_m2": 5.35, "asymmetry": 0.26, "isotope": "137Ba", "quadrupole_coupling_size_MHz": 30.5, "highest_NQR_line_MHz": 15.4}, "Ga": {"Vzz_1e21_V_per_m2": -1.76, "asymmetry": 0.3, "Vzz_axis": "at 31° to its shortest bond (to Se)", "isotope": "69Ga", "quadrupole_coupling_size_MHz": 7.28, "highest_NQR_line_MHz": 3.69}, "Se1": {"Vzz_1e21_V_per_m2": -22.0, "asymmetry": 0.39}, "Se2": {"Vzz_1e21_V_per_m2": -22.1, "asymmetry": 0.42}}}, "structure": {"cell": {"a": 6.269, "b": 11.285, "c": 11.334}, "sites": [["Ba", "4a", 0, 0, 0.25], ["Ga", "8l", 0.0007, 0.2573, 0], ["Se", "8k", 0.25, 0.25, 0.163], ["Se", "8l", 0.2405, 0.9131, 0]], "relaxed_in": "r²SCAN+rVV10", "starting_structure": "a calculated one from the Materials Project"}, "ground_state": {"method": "r²SCAN+rVV10", "program": "dft", "energy_above_hull_meV_per_atom": 0, "magnetic_order": "none"}, "notes_on_the_results": {"notes": ["By Löwdin's projections, Ga's p orbital along the axis of Vzz holds 0.56 electrons, and the two across it 0.58 each on average. These counts move charge from anions to cations, so they compare only between sites with like neighbours, and to about 0.03 electron. In our tests an imbalance of under 0.2 electron followed the gradient poorly."]}, "run_times": {"this_property": ["r²SCAN+rVV10 single point with electric field gradients (14 atoms, 108 k-points): 25 s on 4 vCPUs (AMD EPYC).", "r²SCAN+rVV10 single point (14 atoms, 108 k-points): 37 s on 4 vCPUs (AMD EPYC).", "Together these used 4.1 vCPU-minutes."]}}